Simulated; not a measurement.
{"formula": "MnZn2", "space_group": "P-62m", "property": "orbital make-up of the electronic states", "method": {"name": "r²SCAN, with Löwdin's projections of the states", "program": "our DFT code", "known_error": "In our tests on 61 crystals, our DFT code and VASP agreed within 0.05 eV on a centre and 1 point on a share nine times in ten, but another choice of orbitals often changes a share by 10 to 60% of itself, and typically moves a centre by 0.1 eV, or by 0.3 for an early metal's d and 0.7 for a metal's p."}, "notes": ["Our DFT code projects the states on free atoms' orbitals, made orthogonal by Löwdin's method, and our own script averages over energy, so counts and shares are approximate.", "A shell's centre is the mean energy of the middle 80% of its filled states, over all its element's atoms, and its marks are the means around their 10% and 90% points. Its count includes its share of the bonds, so a formally empty shell has one too.", "In our tests against measurement (in arXiv:1505.05245 and arXiv:2007.11150), r²SCAN put the d states of Zn and Cd 1.6 to 3.2 eV too high.", "Energies are from the Fermi level, and states are counted down to −12 eV, or −17 for Zn 3d. A shell may have gaps between its marks, so its centre is a mean and needn't be a level. Weight in a distant band can pull a mark far out, and the centre too.", "Densities of states are of both spins, and are converged to about 5%, except beside narrow peaks and in dips. Those at the Fermi level are averaged over about 0.1 eV, so beside a steep edge they take in its tail.", "The remaining notes are on the crystal's structure and ground state.", "A non-collinear magnetic order, of which none was calculated, may be lower.", "r²SCAN can give a metal moments that are too large, or that the real one lacks, and can choose the wrong order.", "r²SCAN's large moments on Mn made several metals' volumes over 5% too large in our tests."], "caution": "Some of these results are doubtful; see the notes after them.", "values": {"filled_shells": {"Mn 3d": {"electrons_per_atom": 5.7, "centre_eV": -3.34, "lower_mark_eV": -4.8, "upper_mark_eV": -1.2}, "Zn 3d": {"electrons_per_atom": 10.0, "centre_eV": -7.82, "lower_mark_eV": -8.4, "upper_mark_eV": -7.2}}, "states_at_the_fermi_level_per_eV_per_atom": 0.33, "mean_states_per_eV_per_atom_in_ranges_from_the_fermi_level": {"−1.5 to 0 eV": 0.36, "−0.3 to 0 eV": 0.25, "0 to 0.3 eV": 0.5, "0 to 1.5 eV": 0.64}, "shares_at_the_fermi_level_percent": {"Mn 3d": 54, "Zn 3d": 1, "the rest": 44}, "states_at_the_fermi_level_per_eV_per_atom_of_its_element": {"Mn 3d": 0.54, "Zn 3d": 0.007}}, "structure": {"cell": {"a": 7.32, "c": 2.743}, "sites": [["Mn", "3f", 0.3577, 0, 0], ["Zn", "1a", 0, 0, 0], ["Zn", "2d", "1/3", "2/3", 0.5], ["Zn", "3g", 0.692, 0, 0.5]], "relaxed_in": "r²SCAN", "starting_structure": "a calculated one from the Alexandria database"}, "ground_state": {"method": "r²SCAN", "program": "our DFT code", "energy_above_hull_meV_per_atom": 5, "magnetic_order": "antiferromagnetic"}, "notes_on_the_results": {"notes": ["Within 1.5 eV of the Fermi level the density of states, per eV and atom and averaged over about 0.1 eV, is highest (1.15) at +1.30 eV. Within 1.5 eV of the Fermi level it is lowest (0.24) at −0.15 eV.", "The rest of the states lies in shells that aren't named, such as most elements' outer s, or in no orbital, as between the atoms. At the Fermi level it is so large that the named shells are a poor description. Most metals' empty p shells aren't projected on, so their neighbours' counts and shares take in part of that weight.", "The remaining notes are on the crystal's structure and ground state.", "Another structure of this formula, one built by analogy with a form of MnBe₂, in space group P6_3/mmc, lies 5 meV per atom below the crystal.", "Against the structure on which the magnetic orders were first compared, the lowest one's relaxation strains the crystal by up to 1.8% and shifts atoms by up to 0.06 Å."]}, "run_times": {"this_property": ["Our DFT code, r²SCAN single point with density of states (18 atoms, 252 k-points, 1,452-point k-mesh for the density of states, spin-polarised): 1.9 min on 16 vCPUs (AMD EPYC)."]}}